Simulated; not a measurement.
{"formula": "Sc6Au5In", "space_group": "Immm", "property": "orbital make-up of the electronic states", "method": {"name": "r²SCAN, with Löwdin's projections of the states", "program": "our DFT code", "known_error": "In our tests on 61 crystals, our DFT code and VASP agreed within 0.05 eV on a centre and 1 point on a share nine times in ten, but another choice of orbitals often changes a share by 10 to 60% of itself, and typically moves a centre by 0.1 eV, or by 0.3 for an early metal's d and 0.7 for a metal's p."}, "notes": ["Our DFT code projects the states on free atoms' orbitals, made orthogonal by Löwdin's method, and our own script averages over energy, so counts and shares are approximate.", "A shell's centre is the mean energy of the middle 80% of its filled states, over all its element's atoms, and its marks are the means around their 10% and 90% points. Its count includes its share of the bonds, so a formally empty shell has one too.", "Energies are from the Fermi level, and states are counted down to −12 eV, or −17 for Sc 3d, In 5s and In 5p. A shell may have gaps between its marks, so its centre is a mean and needn't be a level. Weight in a distant band can pull a mark far out, and the centre too.", "Densities of states are of both spins, and are converged to about 5%, except beside narrow peaks and in dips. Those at the Fermi level are averaged over about 0.1 eV, so beside a steep edge they take in its tail.", "The rest of the states lies in shells that aren't named, such as most elements' outer s, or in no orbital, as between the atoms. Most metals' empty p shells aren't projected on, so their neighbours' counts and shares take in part of that weight.", "The d shell of Sc is wide enough to take in part of the neighbours' states, so its weight in the filled states and at the Fermi level can be too high.", "These states are calculated without spin–orbit coupling, which would split Au 5d and In 5p."], "structure": {"cell": {"a": 4.801, "b": 6.846, "c": 14.488}, "sites": [["Sc", "4g", 0, 0.2352, 0], ["Sc", "8l", 0, 0.2558, 0.3283], ["Au", "2b", 0, 0.5, 0.5], ["Au", "4i", 0, 0, 0.1684], ["Au", "4j", 0.5, 0, 0.3477], ["In", "2c", 0.5, 0.5, 0]], "relaxed_in": "r²SCAN", "starting_structure": "a calculated one from the Alexandria database"}, "values": {"filled_shells": {"Sc 3d": {"electrons_per_atom": 1.8, "centre_eV": -2.35, "lower_mark_eV": -5.7, "upper_mark_eV": -0.3}, "Au 5d": {"electrons_per_atom": 9.6, "centre_eV": -5.22, "lower_mark_eV": -5.9, "upper_mark_eV": -4.2}, "In 5s": {"electrons_per_atom": 1.3, "centre_eV": -6.15, "lower_mark_eV": -8.1, "upper_mark_eV": -2.7}, "In 5p": {"electrons_per_atom": 2.9, "centre_eV": -2.62, "lower_mark_eV": -6.0, "upper_mark_eV": -0.6}}, "states_at_the_fermi_level_per_eV_per_atom": 0.59, "mean_states_per_eV_per_atom_in_ranges_from_the_fermi_level": {"−1.5 to 0 eV": 0.56, "−0.3 to 0 eV": 0.54, "0 to 0.3 eV": 0.77, "0 to 1.5 eV": 1.15}, "shares_at_the_fermi_level_percent": {"Sc 3d": 65, "Au 5d": 6, "In 5p": 5, "the rest": 22}, "states_at_the_fermi_level_per_eV_per_atom_of_its_element": {"Sc 3d": 0.77, "Au 5d": 0.091, "In 5s": 0.033, "In 5p": 0.37}}, "ground_state": {"method": "r²SCAN", "program": "our DFT code", "energy_above_hull_meV_per_atom": 14, "magnetic_order": "none"}, "notes_on_the_results": {"notes": ["Within 1.5 eV of the Fermi level the density of states, per eV and atom and averaged over about 0.1 eV, is highest (1.50) at +1.15 eV. Within 1.5 eV of the Fermi level it is lowest (0.52) at −0.20 eV."]}, "run_times": {"this_property": ["Our DFT code, r²SCAN single point with density of states (12 atoms, 8×8×8 k-mesh, 15×15×15 k-mesh for the density of states): 64 s on 16 vCPUs (AMD EPYC)."]}}